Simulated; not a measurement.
{"formula": "SmPaSe4", "space_group": "C2/m", "property": "effective masses", "method": {"name": "r²SCAN+rVV10 without spin–orbit coupling or phonons, as the bare bands' conductivity masses, averaged over each edge's carriers at 300 K", "program": "Our DFT code and BoltzTraP2 26.3.1"}, "notes": ["The layers lie in the bc plane.", "A carrier's mass is the harmonic mean over directions.", "The distance to the next band is the least at one k-point, among the states within 0.1 eV of the edge.", "Real 4f levels, which are left out, can lie within the gap, and then take the place of a band edge.", "Values are capped at 50 mₑ. A heavier mass is only rough, and the interpolation's noise can make it far too light.", "In reality an actinide's 5f bands are much changed by spin–orbit coupling and by correlation, which are left out, so the figures for any edge that is made of them are only a rough guide.", "Coordinates of k are in the reciprocal axes of the conventional cell.", "The remaining notes are on the crystal's structure and ground state.", "Few compounds of Pa have been made, so a missing competing phase is likelier than usual.", "Sm is calculated as trivalent, with its 4f electrons held in the core, so their moment and levels are left out. Its PAW file is pslibrary's, regenerated with an added f projector that was set by agreement with VASP.", "Sm's empty 4f level may really lie below the conduction band, and narrow the gap.", "The gap in r²SCAN+rVV10 is typically 20 to 30% too narrow, by our tests.", "With spin–orbit coupling a gap in r²SCAN+rVV10 is usually too narrow, so it needn't be nearer the real one than the gap without.", "The ground state's values with spin–orbit coupling are our DFT code's without it, plus the changes that VASP finds in r²SCAN, since our DFT code can't add it with our PAW files that hold 4f electrons in the core."], "caution": "Some of these results are doubtful; see the notes after them.", "structure": {"cell": {"a": 14.273, "b": 4.198, "c": 7.188, "beta": 120.72}, "sites": [["Sm", "2a", 0, 0, 0], ["Pa", "2d", 0, 0.5, 0.5], ["Se", "4i", 0.1239, 0, 0.7766], ["Se", "4i", 0.3772, 0, 0.6922]], "relaxed_in": "r²SCAN+rVV10", "starting_structure": "a calculated one from the Alexandria database"}, "values": {"electron_mass_mₑ": 5.1, "electron_masses_by_direction_mₑ": {"along b": 2.7, "along c": 4.9, "normal to the bc plane": "over 50"}, "electron_mass_within_layers_mₑ": 3.5, "electron_density_of_states_mass_mₑ": 9.2, "effective_density_of_conduction_states_at_300_K_per_cm3": 7e+20, "conduction_bottom_at": "zone-boundary point k = (1, 0, −0.5)", "distance_to_the_next_conduction_band_eV": 0.0, "hole_mass_mₑ": 0.61, "hole_masses_by_direction_mₑ": {"at 2° from the normal to the ab plane": 0.39, "along b": 0.58, "at 2° from a": 1.6}, "hole_mass_within_layers_mₑ": 0.54, "hole_density_of_states_mass_mₑ": 0.7, "effective_density_of_valence_states_at_300_K_per_cm3": 1.5e+19, "valence_top_at": "zone-boundary point k = (1, 0, −0.5)", "distance_to_the_next_valence_band_eV": 0.69}, "ground_state": {"method": "r²SCAN+rVV10", "program": "our DFT code", "energy_above_hull_meV_per_atom": 47, "magnetic_order_without_4f_moments": "none"}, "notes_on_the_results": {"notes": ["Electrons, whose edge lies at the zone-boundary point k = (1, 0, −0.5): 2.66 mₑ along b, 4.91 along c and 100 normal to the bc plane, with a harmonic mean of 5.09. Within the layers the mass runs from 2.66 mₑ along b to 4.91 along c, with a harmonic mean of 3.46. Their density-of-states mass, with all bands and valleys, is 9.19 mₑ. At the edge's own wavevector, the next band lies 0.18 eV higher. Among the states within 0.1 eV of the edge, that vertical distance falls to zero.", "HSE06 puts the conduction bottom at zone-boundary point k = (0.5, 0.5, 0), so the electrons' masses may differ from these.", "The remaining notes are on the crystal's structure and ground state.", "The ground state's band edges weren't searched for again with spin–orbit coupling, so its gap with that may be too wide."], "on_the_method": {"known_error": "We have no test on bands as narrow as its electrons', whose masses depend strongly on the functional, and whose real carriers often hop as small polarons."}}, "run_times": {"this_property": ["Our DFT code, r²SCAN+rVV10 single point with band energies (6 atoms, 48 k-points, bands at 85 k-points): 12 s on 4 vCPUs (Intel Xeon).", "Our DFT code, r²SCAN+rVV10 single point with band energies, 4 runs (6 atoms, 48 k-points): from 11 s (bands at 235 k-points) to 16 s (bands at 320 k-points) on 16 vCPUs (Intel Xeon), summing to 57 s.", "BoltzTraP2, band interpolation and Boltzmann transport (6 atoms, 7 bands, 569 irreducible k-points): 7 s on 4 vCPUs (AMD EPYC).", "Together these used 16 vCPU-minutes."]}}